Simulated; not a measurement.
{"formula": "MgRu2O8", "space_group": "P1", "property": "electric field gradients and quadrupole couplings", "method": {"name": "r²SCAN+rVV10", "program": "dft", "known_error": "In our tests on 74 crystals, none a known magnet or with a U, 83 quadrupole couplings lay typically 10% from the measured ones, but small ones can be far off, and in four salts with nearly degenerate d orbitals Fe's Mössbauer splittings were mostly 1.6 to 3 times too large."}, "notes": ["The gradients are for atoms at rest. Vzz is the tensor's principal value of largest size. A coupling is the size of eQVzz/h, for the isotope's tabulated quadrupole moment Q (Stone, IAEA, INDC(NDS)-0833, 2021). A site's number counts its element's sites in the structure's order.", "The gradients are those of the magnetic state, whose order, uneven filling of the orbitals or slight distortion can give a site a gradient or an asymmetry that the structure's symmetry forbids. Where it makes a site's atoms differ, the largest is given. An NQR line leaves out the hyperfine field of that order, which would split it.", "The remaining notes are on the crystal's structure and ground state.", "Without a U, the gap in r²SCAN+rVV10 of a compound with moments on an open d shell can be several times too narrow.", "r²SCAN+rVV10 can choose the wrong magnetic order, or give one to a crystal that really has none."], "caution": "Some of these results are doubtful; see the notes after them.", "values": {"sites": {"Mg": {"Vzz_1e21_V_per_m2": -0.97, "asymmetry": 0.98, "isotope": "25Mg", "quadrupole_coupling_size_MHz": 4.66, "highest_NQR_line_MHz": 1.24}, "Ru1": {"Vzz_1e21_V_per_m2": 4.22, "asymmetry": 0.49, "isotope": "101Ru", "quadrupole_coupling_size_MHz": 46.9, "highest_NQR_line_MHz": 13.5}, "Ru2": {"Vzz_1e21_V_per_m2": -2.24, "asymmetry": 0.9, "isotope": "101Ru", "quadrupole_coupling_size_MHz": 24.9, "highest_NQR_line_MHz": 6.69}, "O1": {"Vzz_1e21_V_per_m2": 7.41, "asymmetry": 0.3, "isotope": "17O", "quadrupole_coupling_size_MHz": 4.59, "highest_NQR_line_MHz": 1.35}, "O2": {"Vzz_1e21_V_per_m2": 5.71, "asymmetry": 0.51, "isotope": "17O", "quadrupole_coupling_size_MHz": 3.53, "highest_NQR_line_MHz": 1.01}, "O3": {"Vzz_1e21_V_per_m2": 6.76, "asymmetry": 0.27, "isotope": "17O", "quadrupole_coupling_size_MHz": 4.18, "highest_NQR_line_MHz": 1.24}, "O4": {"Vzz_1e21_V_per_m2": 7.83, "asymmetry": 0.12, "isotope": "17O", "quadrupole_coupling_size_MHz": 4.85, "highest_NQR_line_MHz": 1.45}, "O5": {"Vzz_1e21_V_per_m2": 5.02, "asymmetry": 0.51, "isotope": "17O", "quadrupole_coupling_size_MHz": 3.11, "highest_NQR_line_MHz": 0.89}, "O6": {"Vzz_1e21_V_per_m2": 9.02, "asymmetry": 0.73, "isotope": "17O", "quadrupole_coupling_size_MHz": 5.58, "highest_NQR_line_MHz": 1.54}, "O7": {"Vzz_1e21_V_per_m2": 8.0, "asymmetry": 0.39, "isotope": "17O", "quadrupole_coupling_size_MHz": 4.95, "highest_NQR_line_MHz": 1.44}, "O8": {"Vzz_1e21_V_per_m2": 9.58, "asymmetry": 0.54, "isotope": "17O", "quadrupole_coupling_size_MHz": 5.93, "highest_NQR_line_MHz": 1.69}}}, "structure": {"cell": {"a": 5.471, "b": 5.574, "c": 6.873, "alpha": 70.9, "beta": 72.42, "gamma": 67.31}, "sites": [["Mg", "1a", 0, 0, 0], ["Ru", "1a", 0.3112, 0.2655, 0.4913], ["Ru", "1a", 0.6865, 0.6615, 0.0789], ["O", "1a", 0.0498, 0.2632, 0.7068], ["O", "1a", 0.2395, 0.1875, 0.3024], ["O", "1a", 0.3554, 0.5736, 0.4053], ["O", "1a", 0.3842, 0.8596, -0.0062], ["O", "1a", 0.5913, 1.0347, 0.5695], ["O", "1a", 0.7882, 0.7722, 0.2443], ["O", "1a", 0.773, 0.314, 0.1177], ["O", "1a", 0.9264, 0.7649, 0.8604]], "relaxed_in": "r²SCAN+rVV10", "starting_structure": "a calculated one from the Materials Project"}, "ground_state": {"method": "r²SCAN+rVV10", "program": "dft", "energy_above_hull_meV_per_atom": 245, "magnetic_order": "ferromagnetic", "kind_of_order_is_decided_in_this_method": false}, "notes_on_the_results": {"notes": ["Where the asymmetry is near 1, Vzz's sign and axis say little.", "The remaining notes are on the crystal's structure and ground state.", "The crystal's relaxation moved far from the starting structure.", "The crystal's strongest bonds, judged by their lengths, formed layers before its relaxation, and now form a three-dimensional network.", "Started from a learned potential's guess instead, DFT relaxes the crystal into another form, with space group P1 and 13.56 Å³ per atom, which is 43 meV per atom lower.", "Another structure of this formula, one from the Materials Project in space group C2/m, lies 84 meV per atom below the crystal.", "The ground state leaves out spin–orbit coupling, which is strong on Ru, and can change or remove the moments, and with them the order and any gap."]}, "run_times": {"this_property": ["r²SCAN+rVV10 single point with electric field gradients (11 atoms, 224 k-points, spin-polarised): 33 s on 16 vCPUs (AMD EPYC)."]}}